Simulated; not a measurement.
{"formula": "Y0.933Ni0.067N", "space_group": "Fm-3m", "property": "random alloy", "of": {"alloy": "Y1-xNixN", "x": 0.067}, "method": {"name": "r²SCAN on a special quasirandom cell of 60 atoms, at 0 K and without the entropy of mixing", "program": "The DFT code, and icet 4.0 for the arrangement", "known_error": "We have no test on such alloys, and in our tests on eight alloys of two metals, the mixing energy missed the measured or fitted one by 17 meV per atom on average, and by 48 in Cu–Au."}, "notes": ["In our tests two codes' mixing energies differed by up to 1.3 meV per atom, which here would be 0.04 eV in the interaction parameter.", "The cell's spins were started in the ferromagnetic order that was found for NiN. No other start was tried, so a lower state may exist, and a real alloy's spins may be disordered. The mixing energy is taken from each end member's own lowest state, which for YN has no moments.", "In our tests on metals, r²SCAN made strong magnets' moments 14% too large on average, and gave moments to many that have no magnetic order, which can also shift a mixing energy.", "Without a U, r²SCAN's gap in a compound with moments on an open d shell can be several times too narrow, or missing.", "The cell holds only 2 Ni atoms, so it is a rough stand-in for a random alloy.", "The distances are means over each shared site's 6 nearest atoms."], "values": {"mixing_energy_meV_per_atom": 58.4, "interaction_parameter_eV_per_shared_site": 1.877, "formation_energy_eV_per_atom": -1.741, "net_spin_moment_μB_per_atom": 0.05, "mean_sizes_of_spin_moments_in_atomic_spheres_μB": {"Ni": 1.38}, "density_g_per_cm3": 5.82, "volume_Å3_per_atom": 14.38, "volume_above_vegards_law_percent": 1.6, "mean_nearest_neighbour_distances_Å": {"Y–N": 2.43, "Ni–N": 2.43}}, "structure": {"cell": {"a": 4.864}, "sites": [[{"Y": 0.933, "Ni": 0.067}, "4a", 0, 0, 0], ["N", "4b", 0.5, 0.5, 0.5]], "relaxed_in": "r²SCAN", "starting_structure": "one between the relaxed YN and NiN, both begun in the structure of YN, which is a measured one from the Crystallography Open Database"}, "ground_state": {"method": "r²SCAN", "program": "dft", "energy_above_hull_meV_per_atom": 88}, "notes_on_the_results": {"notes": ["The cell has no gap in r²SCAN, so HSE06 wasn't run.", "Among measured and predicted phases the hull is of YN (Fm-3m), solid N2 (Pa-3) and Ni, and lies 30 meV per atom below the end members in this structure, from which the mixing energy is taken.", "The mixing energy takes the end members on the cell's own k-points, and would be 58.3 meV per atom with them on their usual meshes. In our tests on small cells of metals, the k-points left errors of up to 4 meV per atom in the mixing energy.", "The structure is the supercell's average, in YN's symmetry, and the atoms lie up to 0.13 Å from its sites. A learned potential took the relaxation's first steps, and DFT finished it.", "The formation energy is relative to hcp Y (ferromagnetic in r²SCAN, unlike the real metal; the moments lower that metal by about 40 meV per Y atom), ferromagnetic fcc Ni and N₂ molecules."]}, "run_times": {"this_property": ["r²SCAN single point, 3 runs (2 atoms): from 4 s (3,456 k-points) to 5 s (7×7×7 k-mesh, spin-polarised) on 4 vCPUs (AMD EPYC), summing to 13 s.", "r²SCAN relaxation (2 atoms, 9×9×9 k-mesh, 4 steps): 4 s on 4 vCPUs (AMD EPYC).", "r²SCAN single point with band energies, 2 runs (2 atoms, 9×9×9 k-mesh): 3 s (bands at 146 k-points) and 3 s (bands at 5 k-points) on 4 vCPUs (AMD EPYC).", "The learned potential PET-OMat, first guess at the structure, which DFT may not use (2 atoms): 8 s on 4 vCPUs (AMD EPYC).", "r²SCAN single point, 19 runs: from 4 s (2 atoms, 15×15×15 k-mesh, spin-polarised, light settings) to 97 s (2 atoms, 3,600 k-points, spin-polarised) on 4 vCPUs, summing to 4.6 min.", "r²SCAN single point (60 atoms, 120 k-points, spin-polarised): 7.6 min on 16 vCPUs (Intel Xeon).", "r²SCAN relaxation, 11 runs: from 5 s (2 atoms, 13×13×13 k-mesh, 4 steps) to 32 s (2 atoms, 24×24×24 k-mesh, spin-polarised, 6 steps) on 4 vCPUs, summing to 2.0 min.", "r²SCAN relaxation, 4 runs (spin-polarised): from 12 s (8 atoms, 600 k-points, 8 steps) to 8.1 min (60 atoms, 60 k-points, 5 steps) on 16 vCPUs, summing to 9.3 min.", "r²SCAN single point with band energies (2 atoms, 24×24×24 k-mesh, bands at 376 k-points, spin-polarised): 15 s on 4 vCPUs (Intel Xeon).", "The learned potential PET-OMat, relaxations of the shaken end members, with the choice of their supercell (60 atoms): 13 s on 4 vCPUs (Intel Xeon).", "icet and the learned potential PET-OMat, search for a special quasirandom structure, and its relaxation to start DFT from (60 atoms): 30 s on 4 vCPUs (AMD EPYC).", "Together these used 5.0 vCPU-hours.", "Its runs, timed or not, include those on its pure end members."]}}